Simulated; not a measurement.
{"formula": "Ba3(BO3)As", "space_group": "P6_3/mmc", "property": "self-trapping of a carrier as a small polaron", "of": {"carrier": "hole"}, "method": {"name": "r²SCAN supercell at one k-point, searched from several distortions in PBEsol, with the carrier's self-interaction avoided by taking its energy from an orbital of the distorted, neutral cell and its forces from a run with a twentieth of it, and corrected for the cell's size", "program": "VASP 6.6.1, with our DFT code for the permittivities, and pydefect 0.10.1 for the correction", "known_error": "In 34 cases in oxides and halides, of which only three were free holes, it agreed with measurement on whether a carrier traps itself."}, "notes": ["A starting distortion around a single atom was calculated for As, Ba and O, and for no other element.", "Only a few of the crystal's bonds and sites were distorted, so a trap elsewhere isn't ruled out.", "The remaining notes are on the crystal's structure and ground state.", "The gap in r²SCAN is typically 20 to 30% too narrow, by our tests."], "caution": "Some of these results are doubtful; see the notes after them.", "values": {"trapping_energy_eV": 0.0}, "structure": {"cell": {"a": 5.534, "c": 13.914}, "sites": [["Ba", "2b", 0, 0, 0.25], ["Ba", "4f", "1/3", "2/3", 0.6021], ["B", "2c", "1/3", "2/3", 0.25], ["As", "2a", 0, 0, 0], ["O", "6h", 0.4782, 0.9564, 0.25]], "relaxed_in": "r²SCAN", "starting_structure": "a measured one from the Crystallography Open Database"}, "ground_state": {"method": "r²SCAN", "program": "our DFT code", "energy_above_hull_meV_per_atom": 0, "magnetic_order": "none"}, "notes_on_the_results": {"notes": ["The supercell has 48 atoms, and its images lie 9.6 Å apart. In that cell, at one mean-value k-point, away from Γ, VASP relaxed six starting distortions with PBEsol, and then with r²SCAN the lowest that stayed localised and the likeliest that didn't. In r²SCAN, at that k-point, the undistorted cell's highest filled orbital is 75% on As and 25% on Ba, counting only what lies within spheres about the atoms.", "No self-trapped hole was found. Held on a single As (one with 8 Ba neighbours), it costs 0.00 eV more than a free hole at the valence-band top, and is on the verge of spreading out. So the trapping energy is given as 0, though that cost is within this method's error. A large polaron, wider than the cell, isn't ruled out."]}, "run_times": {"this_property": ["Our DFT code, r²SCAN single point (16 atoms, 32 k-points): 8 s on 4 vCPUs (AMD EPYC).", "Our DFT code, r²SCAN DFPT Γ-point phonons, permittivity and Born charges with their ground state (16 atoms, 50 k-points, further k-points of its own for the field's response): 59 s on 16 vCPUs (AMD EPYC).", "pydefect, finite-size charge corrections, 7 runs: 3 s each on 4 vCPUs, summing to 21 s."]}}